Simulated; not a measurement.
{"material": "amorphous Mg₀.₅P₀.₅O₁.₀₇N₀.₄₆ on GaN", "family": "amorphous insulators on GaN and silicon carbide", "design": {"channel": "GaN", "host": "P", "guest": "Mg", "share": 0.5, "nitrogen": 0.3}, "what": "one periodic stack of amorphous Mg₀.₅P₀.₅O₁.₀₇N₀.₄₆ and GaN(0001), with two interfaces", "formula": "Ga120Mg26H18N146O61P26", "method": "Quenched from the melt with the learned potential PET-MAD, and partly relaxed in r²SCAN with the channel's inner planes held. The barriers use this stack's line-up, HSE06 edges for the channel, and dielectric-dependent PBE0 edges for the vibrating glass. The channel is two mirrored halves, whose backs are capped with hydrogen and face each other across a gap.", "check_against_measurements": {"summary": "Barriers for holes were compared with 18 photoemission values from three groups, mostly of simple oxides on GaN. A change of insulator within one group's values was 0.63 eV off, against 1.03 eV for predicting no change, but among the metal oxides alone it was hardly better than predicting no change. Barriers for electrons failed the same check (1.6 eV off, no better than no change), and oxynitrides, the interface's own dipole and the other properties are unchecked.", "properties": {"barrier for holes": {"bar": "missed, with an error in a change of 0.63 eV, where 0.5 was allowed and predicting no change gives 1.03", "least_change_taken_as_resolved": "0.65 eV"}}, "failed": {"barrier for electrons": "an error in a change of 1.63 eV, against a bar of 0.50 and 1.60 for predicting no change"}}, "known_limit": "Against 12 measured cases on GaN and SiC, ten of this method's conduction edges were within about 0.8 eV, as often high as low. MgO's was about 3 eV too low, and that of an oxide of Al and Ti 1.5 eV too high. So a change in the barrier for electrons between insulators was no better than predicting none.", "caveats": ["By our own rule, a cell is partly crystallised if its cations' strongest Bragg peak is over half a perfect crystal's. Glassy ones have 0.15 to 0.4 of it, and some lie between.", "The hybrid's gaps of these glasses can miss those of real films by about 2 eV either way. Silica's is 9.9 eV against a measured 8.9 (Afanas'ev and Stesmans, 2000), and MgO's barriers on GaN are 2.3 eV for holes and 0.1 for electrons, against a measured 1.2 and 2.8 (Supardan and colleagues, 2019)."], "why_null": "On GaN, this method put the conduction edge about 3 eV too low for MgO, and 1.5 eV too high for an oxide of Al and Ti, so it gives no barrier for electrons for insulators like those.", "against_photoemission": "This very pair wasn't compared. In the check's MgO on GaN, the insulator's conduction edge over the channel's valence edge is 2.91 eV below one group's measured value, and the barrier for holes is 1.12 eV above one group's measured value. Nitrogen moves the valence edge, and this design may miss by another amount.", "quench_ps": 14.1, "partly_crystallised": false, "strongest_bragg_peak_of_the_cations": 0.166, "barriers_ev": {"electrons": null, "holes": 0.834}, "r2scan_gap_at_one_k_point_ev": 0.01, "largest_force_left_ev_angstrom": 0.403, "structure_from_learned_potential": {"lattice_angstrom": [[9.567, 5.524, 0.0], [-9.567, 5.524, 0.0], [0.0, 0.0, 49.206]], "sites_fractional": [["Ga", 0.9985, 0.5037, 0.5693], ["Ga", 0.1704, 0.8352, 0.5706], ["Ga", 0.9939, 0.9911, 0.5712], ["Ga", 0.1667, 0.3318, 0.5702], ["Ga", 0.3343, 0.6669, 0.5705], ["Ga", 0.3305, 0.1657, 0.5704], ["Ga", 0.4957, 0.4954, 0.5698], ["Ga", 0.666, 0.8302, 0.5723], ["Ga", 0.5025, 0.009, 0.5699], ["Ga", 0.6682, 0.3385, 0.568], ["Ga", 0.8318, 0.6659, 0.5667], ["Ga", 0.8282, 0.1667, 0.5706], ["N", 0.1666, 0.6655, 0.5571], ["N", 0.3352, 0.0035, 0.5568], ["N", 0.1588, 0.1607, 0.5575], ["N", 0.3318, 0.498, 0.5567], ["N", 0.5029, 0.839, 0.5588], ["N", 0.4987, 0.3326, 0.5568], ["N", 0.6607, 0.6623, 0.5562], ["N", 0.8312, 0.0004, 0.5585], ["N", 0.6681, 0.1708, 0.5558], ["N", 0.8351, 0.5013, 0.5551], ["N", 0.0025, 0.8324, 0.5564], ["N", 0.999, 0.3342, 0.5593], ["Ga", 0.1669, 0.6669, 0.5176], ["Ga", 0.3337, 0.0007, 0.5174], ["Ga", 0.1653, 0.1652, 0.5178], ["Ga", 0.3333, 0.4999, 0.5174], ["Ga", 0.501, 0.8344, 0.5183], ["Ga", 0.4995, 0.3333, 0.5172], ["Ga", 0.665, 0.666, 0.5171], ["Ga", 0.833, 0.9997, 0.5182], ["Ga", 0.6667, 0.1668, 0.5168], ["Ga", 0.8337, 0.5001, 0.5162], ["Ga", 0.0014, 0.8341, 0.5172], ["Ga", 0.0, 0.3333, 0.518], ["N", 0.0, 0.5, 0.5044], ["N", 0.1667, 0.8333, 0.5044], ["N", 0.0, 0.0, 0.5044], ["N", 0.1667, 0.3333, 0.5044], ["N", 0.3333, 0.6667, 0.5044], ["N", 0.3333, 0.1667, 0.5044], ["N", 0.5, 0.5, 0.5044], ["N", 0.6667, 0.8333, 0.5044], ["N", 0.5, 0.0, 0.5044], ["N", 0.6667, 0.3333, 0.5044], ["N", 0.8333, 0.6667, 0.5044], ["N", 0.8333, 0.1667, 0.5044], ["Ga", 0.0, 0.5, 0.4646], ["Ga", 0.1667, 0.8333, 0.4646], ["Ga", 0.0, 0.0, 0.4646], ["Ga", 0.1667, 0.3333, 0.4646], ["Ga", 0.3333, 0.6667, 0.4646], ["Ga", 0.3333, 0.1667, 0.4646], ["Ga", 0.5, 0.5, 0.4646], ["Ga", 0.6667, 0.8333, 0.4646], ["Ga", 0.5, 0.0, 0.4646], ["Ga", 0.6667, 0.3333, 0.4646], ["Ga", 0.8333, 0.6667, 0.4646], ["Ga", 0.8333, 0.1667, 0.4646], ["N", 0.1667, 0.6667, 0.4516], ["N", 0.3333, 1.0, 0.4516], ["N", 0.1667, 0.1667, 0.4516], ["N", 0.3333, 0.5, 0.4516], ["N", 0.5, 0.8333, 0.4516], ["N", 0.5, 0.3333, 0.4516], ["N", 0.6667, 0.6667, 0.4516], ["N", 0.8333, 1.0, 0.4516], ["N", 0.6667, 0.1667, 0.4516], ["N", 0.8333, 0.5, 0.4516], ["N", 0.0, 0.8333, 0.4516], ["N", 1.0, 0.3333, 0.4516], ["Ga", 0.1667, 0.6667, 0.4119], ["Ga", 0.3333, 1.0, 0.4119], ["Ga", 0.1667, 0.1667, 0.4119], ["Ga", 0.3333, 0.5, 0.4119], ["Ga", 0.5, 0.8333, 0.4119], ["Ga", 0.5, 0.3333, 0.4119], ["Ga", 0.6667, 0.6667, 0.4119], ["Ga", 0.8333, 1.0, 0.4119], ["Ga", 0.6667, 0.1667, 0.4119], ["Ga", 0.8333, 0.5, 0.4119], ["Ga", 0.0, 0.8333, 0.4119], ["Ga", 1.0, 0.3333, 0.4119], ["N", 0.0, 0.5, 0.3989], ["N", 0.1667, 0.8333, 0.3989], ["N", 0.0, 0.0, 0.3989], ["N", 0.1667, 0.3333, 0.3989], ["N", 0.3333, 0.6667, 0.3989], ["N", 0.3333, 0.1667, 0.3989], ["N", 0.5, 0.5, 0.3989], ["N", 0.6667, 0.8333, 0.3989], ["N", 0.5, 0.0, 0.3989], ["N", 0.6667, 0.3333, 0.3989], ["N", 0.8333, 0.6667, 0.3989], ["N", 0.8333, 0.1667, 0.3989], ["Ga", 0.0, 0.5, 0.3591], ["Ga", 0.1667, 0.8333, 0.3591], ["Ga", 0.0, 0.0, 0.3591], ["Ga", 0.1667, 0.3333, 0.3591], ["Ga", 0.3333, 0.6667, 0.3591], ["Ga", 0.3333, 0.1667, 0.3591], ["Ga", 0.5, 0.5, 0.3591], ["Ga", 0.6667, 0.8333, 0.3591], ["Ga", 0.5, 0.0, 0.3591], ["Ga", 0.6667, 0.3333, 0.3591], ["Ga", 0.8333, 0.6667, 0.3591], ["Ga", 0.8333, 0.1667, 0.3591], ["N", 0.1667, 0.6667, 0.3461], ["N", 0.3333, 1.0, 0.3461], ["N", 0.1667, 0.1667, 0.3461], ["N", 0.3333, 0.5, 0.3461], ["N", 0.5, 0.8333, 0.3461], ["N", 0.5, 0.3333, 0.3461], ["N", 0.6667, 0.6667, 0.3461], ["N", 0.8333, 1.0, 0.3461], ["N", 0.6667, 0.1667, 0.3461], ["N", 0.8333, 0.5, 0.3461], ["N", 0.0, 0.8333, 0.3461], ["N", 1.0, 0.3333, 0.3461], ["H", 0.3333, 1.0, 0.3253], ["H", 0.1667, 0.1667, 0.3253], ["H", 0.3333, 0.5, 0.3253], ["H", 0.5, 0.8333, 0.3253], ["H", 0.6667, 0.6667, 0.3253], ["H", 0.6667, 0.1667, 0.3253], ["H", 0.8333, 0.5, 0.3253], ["H", 0.0, 0.8333, 0.3253], ["H", 1.0, 0.3333, 0.3253], ["Ga", 0.0042, 0.4952, 0.9968], ["Ga", 0.1611, 0.8336, 0.999], ["Ga", 0.0027, 0.0002, 0.0001], ["Ga", 0.1739, 0.3314, 0.0002], ["Ga", 0.33, 0.6673, 0.9996], ["Ga", 0.3541, 0.1669, 0.001], ["Ga", 0.5053, 0.5064, 0.0014], ["Ga", 0.6717, 0.8447, 0.0006], ["Ga", 0.4973, 0.0172, 0.9997], ["Ga", 0.6484, 0.3142, 0.9984], ["Ga", 0.8309, 0.6632, 0.0006], ["Ga", 0.8355, 0.1655, 0.0025], ["N", 0.1618, 0.665, 0.0123], ["N", 0.3231, 0.9898, 0.0152], ["N", 0.1777, 0.1656, 0.0119], ["N", 0.3373, 0.5037, 0.0133], ["N", 0.4979, 0.8404, 0.0111], ["N", 0.5044, 0.3452, 0.0149], ["N", 0.669, 0.6743, 0.0132], ["N", 0.8395, 0.0032, 0.0144], ["N", 0.6732, 0.1667, 0.0149], ["N", 0.8289, 0.4899, 0.0093], ["N", 0.9944, 0.8294, 0.0131], ["N", 0.0048, 0.3317, 0.0128], ["Ga", 0.1659, 0.6668, 0.052], ["Ga", 0.3318, 0.9981, 0.0536], ["Ga", 0.1687, 0.1665, 0.0522], ["Ga", 0.3341, 0.5006, 0.0529], ["Ga", 0.4992, 0.8347, 0.0518], ["Ga", 0.5008, 0.3349, 0.0536], ["Ga", 0.6671, 0.6678, 0.0529], ["Ga", 0.8343, 0.0004, 0.0534], ["Ga", 0.667, 0.1665, 0.0535], ["Ga", 0.8327, 0.4973, 0.0512], ["Ga", 0.0, 0.8331, 0.0526], ["Ga", 0.0008, 0.3338, 0.0525], ["N", 0.0, 0.5, 0.0658], ["N", 0.1667, 0.8333, 0.0658], ["N", 0.0, 0.0, 0.0658], ["N", 0.1667, 0.3333, 0.0658], ["N", 0.3333, 0.6667, 0.0658], ["N", 0.3333, 0.1667, 0.0658], ["N", 0.5, 0.5, 0.0658], ["N", 0.6667, 0.8333, 0.0658], ["N", 0.5, 0.0, 0.0658], ["N", 0.6667, 0.3333, 0.0658], ["N", 0.8333, 0.6667, 0.0658], ["N", 0.8333, 0.1667, 0.0658], ["Ga", 0.0, 0.5, 0.1056], ["Ga", 0.1667, 0.8333, 0.1056], ["Ga", 0.0, 0.0, 0.1056], ["Ga", 0.1667, 0.3333, 0.1056], ["Ga", 0.3333, 0.6667, 0.1056], ["Ga", 0.3333, 0.1667, 0.1056], ["Ga", 0.5, 0.5, 0.1056], ["Ga", 0.6667, 0.8333, 0.1056], ["Ga", 0.5, 0.0, 0.1056], ["Ga", 0.6667, 0.3333, 0.1056], ["Ga", 0.8333, 0.6667, 0.1056], ["Ga", 0.8333, 0.1667, 0.1056], ["N", 0.1667, 0.6667, 0.1186], ["N", 0.3333, 1.0, 0.1186], ["N", 0.1667, 0.1667, 0.1186], ["N", 0.3333, 0.5, 0.1186], ["N", 0.5, 0.8333, 0.1186], ["N", 0.5, 0.3333, 0.1186], ["N", 0.6667, 0.6667, 0.1186], ["N", 0.8333, 1.0, 0.1186], ["N", 0.6667, 0.1667, 0.1186], ["N", 0.8333, 0.5, 0.1186], ["N", 0.0, 0.8333, 0.1186], ["N", 1.0, 0.3333, 0.1186], ["Ga", 0.1667, 0.6667, 0.1583], ["Ga", 0.3333, 1.0, 0.1583], ["Ga", 0.1667, 0.1667, 0.1583], ["Ga", 0.3333, 0.5, 0.1583], ["Ga", 0.5, 0.8333, 0.1583], ["Ga", 0.5, 0.3333, 0.1583], ["Ga", 0.6667, 0.6667, 0.1583], ["Ga", 0.8333, 1.0, 0.1583], ["Ga", 0.6667, 0.1667, 0.1583], ["Ga", 0.8333, 0.5, 0.1583], ["Ga", 0.0, 0.8333, 0.1583], ["Ga", 1.0, 0.3333, 0.1583], ["N", 0.0, 0.5, 0.1714], ["N", 0.1667, 0.8333, 0.1714], ["N", 0.0, 0.0, 0.1714], ["N", 0.1667, 0.3333, 0.1714], ["N", 0.3333, 0.6667, 0.1714], ["N", 0.3333, 0.1667, 0.1714], ["N", 0.5, 0.5, 0.1714], ["N", 0.6667, 0.8333, 0.1714], ["N", 0.5, 0.0, 0.1714], ["N", 0.6667, 0.3333, 0.1714], ["N", 0.8333, 0.6667, 0.1714], ["N", 0.8333, 0.1667, 0.1714], ["Ga", 0.0, 0.5, 0.2111], ["Ga", 0.1667, 0.8333, 0.2111], ["Ga", 0.0, 0.0, 0.2111], ["Ga", 0.1667, 0.3333, 0.2111], ["Ga", 0.3333, 0.6667, 0.2111], ["Ga", 0.3333, 0.1667, 0.2111], ["Ga", 0.5, 0.5, 0.2111], ["Ga", 0.6667, 0.8333, 0.2111], ["Ga", 0.5, 0.0, 0.2111], ["Ga", 0.6667, 0.3333, 0.2111], ["Ga", 0.8333, 0.6667, 0.2111], ["Ga", 0.8333, 0.1667, 0.2111], ["N", 0.1667, 0.6667, 0.2241], ["N", 0.3333, 1.0, 0.2241], ["N", 0.1667, 0.1667, 0.2241], ["N", 0.3333, 0.5, 0.2241], ["N", 0.5, 0.8333, 0.2241], ["N", 0.5, 0.3333, 0.2241], ["N", 0.6667, 0.6667, 0.2241], ["N", 0.8333, 1.0, 0.2241], ["N", 0.6667, 0.1667, 0.2241], ["N", 0.8333, 0.5, 0.2241], ["N", 0.0, 0.8333, 0.2241], ["N", 1.0, 0.3333, 0.2241], ["H", 0.3333, 1.0, 0.2449], ["H", 0.1667, 0.1667, 0.2449], ["H", 0.3333, 0.5, 0.2449], ["H", 0.5, 0.8333, 0.2449], ["H", 0.6667, 0.6667, 0.2449], ["H", 0.6667, 0.1667, 0.2449], ["H", 0.8333, 0.5, 0.2449], ["H", 0.0, 0.8333, 0.2449], ["H", 1.0, 0.3333, 0.2449], ["O", 0.7054, 0.4293, 0.8799], ["Mg", 0.2315, 0.1953, 0.7272], ["O", 0.5974, 0.6669, 0.7343], ["Mg", 0.9015, 0.6862, 0.6794], ["N", 0.0281, 0.8695, 0.6989], ["Mg", 0.9969, 0.1243, 0.7723], ["O", 0.3027, 0.2994, 0.6505], ["P", 0.1901, 0.948, 0.6908], ["O", 0.8057, 0.3208, 0.9101], ["O", 0.4243, 0.4832, 0.7689], ["O", 0.7023, 0.5237, 0.7539], ["Mg", 0.5889, 0.4736, 0.8556], ["P", 0.4033, 0.3347, 0.7703], ["N", 0.3233, 0.1807, 0.6082], ["Mg", 0.487, 0.6495, 0.6256], ["P", 0.6856, 0.5708, 0.9435], ["Mg", 0.47, 0.108, 0.9373], ["O", 0.4655, 0.281, 0.8466], ["N", 0.4958, 0.1669, 0.9761], ["P", 0.7113, 0.6656, 0.7504], ["O", 0.2368, 0.2484, 0.7713], ["O", 0.5488, 0.2147, 0.9042], ["P", 0.744, 0.2028, 0.6782], ["O", 0.8637, 0.7698, 0.74], ["Mg", 0.6662, 0.3776, 0.672], ["P", 0.9412, 0.9152, 0.7197], ["O", 0.0055, 0.1154, 0.8154], ["P", 0.833, 0.5193, 0.6182], ["Mg", 0.5503, 0.1754, 0.8633], ["N", 0.5337, 0.6399, 0.8323], ["O", 0.4953, 0.7151, 0.9104], ["O", 0.3407, 0.6609, 0.8612], ["Mg", 0.1224, 0.9329, 0.8247], ["N", 0.954, 0.2928, 0.7739], ["N", 0.8929, 0.3457, 0.6781], ["P", 0.3964, 0.6849, 0.6732], ["O", 0.2189, 0.832, 0.913], ["N", 0.71, 0.3626, 0.6067], ["O", 0.0271, 0.8827, 0.918], ["N", 0.0452, 0.4815, 0.9588], ["Mg", 0.3324, 0.5525, 0.8917], ["N", 0.7829, 0.8832, 0.8244], ["P", 0.9272, 0.4601, 0.7006], ["N", 0.4907, 0.3215, 0.7949], ["O", 0.7563, 0.0749, 0.6778], ["O", 0.9404, 0.3994, 0.7282], ["O", 0.211, 0.845, 0.6062], ["P", 0.3975, 0.6567, 0.8316], ["Mg", 0.3503, 0.8486, 0.8573], ["Mg", 0.3763, 0.5716, 0.7363], ["O", 0.2797, 0.0904, 0.7025], ["O", 0.1906, 0.4805, 0.9193], ["P", 0.6889, 0.7403, 0.8431], ["O", 0.9792, 0.5362, 0.6087], ["Mg", 0.8637, 0.8668, 0.9409], ["O", 0.3336, 0.653, 0.6067], ["P", 0.8542, 0.8677, 0.792], ["O", 0.7884, 0.0241, 0.9202], ["Mg", 0.7803, 0.4649, 0.7844], ["O", 0.6475, 0.2163, 0.6999], ["O", 0.7119, 0.273, 0.7639], ["N", 0.0547, 0.6128, 0.6949], ["P", 0.3824, 0.4109, 0.6754], ["O", 0.8023, 0.4942, 0.7025], ["O", 0.272, 0.1101, 0.8152], ["O", 0.1883, 0.3213, 0.6079], ["O", 0.8637, 0.0932, 0.8584], ["P", 0.2188, 0.7045, 0.6926], ["O", 0.9735, 0.5386, 0.7704], ["O", 0.7182, 0.7184, 0.7813], ["O", 0.7273, 0.0872, 0.7933], ["O", 0.812, 0.885, 0.7038], ["Mg", 0.1915, 0.6801, 0.6239], ["O", 0.8148, 0.6682, 0.962], ["N", 0.6815, 0.4349, 0.934], ["O", 0.5501, 0.5397, 0.961], ["Mg", 0.1794, 0.6881, 0.9421], ["O", 0.521, 0.4155, 0.678], ["P", 0.1903, 0.4769, 0.9515], ["N", 0.1848, 0.5027, 0.7534], ["P", 0.6765, 0.205, 0.6193], ["O", 0.7972, 0.3335, 0.8101], ["Mg", 0.229, 0.4237, 0.7859], ["O", 0.5319, 0.0897, 0.6065], ["Mg", 0.6346, 0.3212, 0.7331], ["Mg", 0.7343, 0.8968, 0.6711], ["Mg", 0.9132, 0.3075, 0.9377], ["Mg", 0.1715, 0.1613, 0.9484], ["O", 0.2033, 0.9403, 0.6602], ["Mg", 0.3087, 0.0133, 0.6276], ["P", 0.163, 0.9033, 0.9328], ["O", 0.7565, 0.6493, 0.8441], ["O", 0.9474, 0.9202, 0.6073], ["P", 0.7951, 0.2424, 0.7862], ["N", 0.6884, 0.8705, 0.9624], ["N", 0.659, 0.2097, 0.6506], ["O", 0.2809, 0.5316, 0.8178], ["O", 0.5526, 0.0001, 0.8636], ["N", 0.6875, 0.7976, 0.8742], ["N", 0.706, 0.6845, 0.9203], ["N", 0.2693, 0.7072, 0.6612], ["Mg", 0.0562, 0.859, 0.8786], ["O", 0.5657, 0.9966, 0.9408], ["O", 0.0054, 0.0146, 0.9633], ["P", 0.6038, 0.6817, 0.8969], ["O", 0.1855, 0.8602, 0.8536], ["P", 0.69, 0.3574, 0.907], ["O", 0.8203, 0.7842, 0.65], ["O", 0.0062, 0.9704, 0.8545], ["N", 0.1492, 0.8316, 0.9611], ["N", 0.3428, 0.6765, 0.7048], ["O", 0.4387, 0.2874, 0.7432], ["P", 0.4271, 0.2041, 0.8181], ["P", 0.7051, 0.0053, 0.9469], ["N", 0.8191, 0.6476, 0.6053], ["N", 0.3169, 0.6318, 0.9611], ["P", 0.0272, 0.4476, 0.7581], ["O", 0.4499, 0.4559, 0.6092], ["O", 0.5043, 0.5311, 0.8861], ["O", 0.2663, 0.0665, 0.9325], ["O", 0.2564, 0.8556, 0.703], ["O", 0.9644, 0.83, 0.8006], ["P", 0.3156, 0.3107, 0.6183], ["O", 0.4287, 0.8018, 0.8209], ["O", 0.2971, 0.3655, 0.7013], ["O", 0.79, 0.1742, 0.608], ["O", 0.5368, 0.8012, 0.6623], ["P", 0.814, 0.7894, 0.6188], ["Mg", 0.5878, 0.9986, 0.8214], ["P", 0.9227, 0.0289, 0.8393], ["N", 0.1896, 0.339, 0.9614], ["Mg", 0.5132, 0.6987, 0.949], ["O", 0.5002, 0.1164, 0.8215], ["O", 0.8248, 0.53, 0.6487], ["N", 0.0267, 0.0511, 0.7361], ["Mg", 0.7042, 0.9925, 0.8824], ["N", 0.3987, 0.5492, 0.6623], ["N", 0.6757, 0.7868, 0.6089], ["O", 0.8042, 0.1486, 0.9631]]}, "structure_after_r2scan": {"lattice_angstrom": [[9.567, 5.524, 0.0], [-9.567, 5.524, 0.0], [0.0, 0.0, 49.206]], "sites_fractional": [["Ga", 1.0, 0.5058, 0.5694], ["Ga", 0.172, 0.837, 0.5711], ["Ga", 0.9951, 0.9928, 0.5709], ["Ga", 0.1672, 0.333, 0.5702], ["Ga", 0.3347, 0.6682, 0.5708], ["Ga", 0.3314, 0.1682, 0.571], ["Ga", 0.4963, 0.4969, 0.5699], ["Ga", 0.6666, 0.8316, 0.5717], ["Ga", 0.5036, 0.011, 0.5707], ["Ga", 0.6694, 0.3399, 0.5687], ["Ga", 0.8323, 0.6671, 0.5667], ["Ga", 0.8296, 0.1681, 0.5708], ["N", 0.1678, 0.6677, 0.5572], ["N", 0.3369, 0.0059, 0.5572], ["N", 0.1601, 0.1622, 0.5575], ["N", 0.3325, 0.4995, 0.5568], ["N", 0.5032, 0.8408, 0.5589], ["N", 0.5002, 0.3342, 0.5571], ["N", 0.6615, 0.6632, 0.5561], ["N", 0.8323, 0.0023, 0.5583], ["N", 0.6686, 0.1723, 0.5564], ["N", 0.8356, 0.5022, 0.5553], ["N", 0.0037, 0.8336, 0.5565], ["N", 0.9997, 0.3358, 0.5593], ["Ga", 0.1671, 0.6673, 0.5177], ["Ga", 0.3341, 0.001, 0.5177], ["Ga", 0.1655, 0.1654, 0.5178], ["Ga", 0.3335, 0.5002, 0.5174], ["Ga", 0.5008, 0.8348, 0.5184], ["Ga", 0.4998, 0.3335, 0.5174], ["Ga", 0.665, 0.6659, 0.517], ["Ga", 0.8332, 0.0001, 0.5181], ["Ga", 0.6666, 0.1669, 0.5171], ["Ga", 0.8337, 0.5001, 0.5163], ["Ga", 0.0017, 0.8342, 0.5172], ["Ga", 0.0001, 0.3336, 0.5181], ["N", 0.0, 0.5, 0.5044], ["N", 0.1667, 0.8333, 0.5044], ["N", 0.0, 0.0, 0.5044], ["N", 0.1667, 0.3333, 0.5044], ["N", 0.3333, 0.6667, 0.5044], ["N", 0.3333, 0.1667, 0.5044], ["N", 0.5, 0.5, 0.5044], ["N", 0.6667, 0.8333, 0.5044], ["N", 0.5, 0.0, 0.5044], ["N", 0.6667, 0.3333, 0.5044], ["N", 0.8333, 0.6667, 0.5044], ["N", 0.8333, 0.1667, 0.5044], ["Ga", 0.0, 0.5, 0.4646], ["Ga", 0.1667, 0.8333, 0.4646], ["Ga", 0.0, 0.0, 0.4646], ["Ga", 0.1667, 0.3333, 0.4646], ["Ga", 0.3333, 0.6667, 0.4646], ["Ga", 0.3333, 0.1667, 0.4646], ["Ga", 0.5, 0.5, 0.4646], ["Ga", 0.6667, 0.8333, 0.4646], ["Ga", 0.5, 0.0, 0.4646], ["Ga", 0.6667, 0.3333, 0.4646], ["Ga", 0.8333, 0.6667, 0.4646], ["Ga", 0.8333, 0.1667, 0.4646], ["N", 0.1667, 0.6667, 0.4516], ["N", 0.3333, 1.0, 0.4516], ["N", 0.1667, 0.1667, 0.4516], ["N", 0.3333, 0.5, 0.4516], ["N", 0.5, 0.8333, 0.4516], ["N", 0.5, 0.3333, 0.4516], ["N", 0.6667, 0.6667, 0.4516], ["N", 0.8333, 1.0, 0.4516], ["N", 0.6667, 0.1667, 0.4516], ["N", 0.8333, 0.5, 0.4516], ["N", 0.0, 0.8333, 0.4516], ["N", 1.0, 0.3333, 0.4516], ["Ga", 0.1667, 0.6667, 0.4119], ["Ga", 0.3333, 1.0, 0.4119], ["Ga", 0.1667, 0.1667, 0.4119], ["Ga", 0.3333, 0.5, 0.4119], ["Ga", 0.5, 0.8333, 0.4119], ["Ga", 0.5, 0.3333, 0.4119], ["Ga", 0.6667, 0.6667, 0.4119], ["Ga", 0.8333, 1.0, 0.4119], ["Ga", 0.6667, 0.1667, 0.4119], ["Ga", 0.8333, 0.5, 0.4119], ["Ga", 0.0, 0.8333, 0.4119], ["Ga", 1.0, 0.3333, 0.4119], ["N", 0.0, 0.5, 0.3989], ["N", 0.1667, 0.8333, 0.3989], ["N", 0.0, 0.0, 0.3989], ["N", 0.1667, 0.3333, 0.3989], ["N", 0.3333, 0.6667, 0.3989], ["N", 0.3333, 0.1667, 0.3989], ["N", 0.5, 0.5, 0.3989], ["N", 0.6667, 0.8333, 0.3989], ["N", 0.5, 0.0, 0.3989], ["N", 0.6667, 0.3333, 0.3989], ["N", 0.8333, 0.6667, 0.3989], ["N", 0.8333, 0.1667, 0.3989], ["Ga", 0.0, 0.5, 0.3591], ["Ga", 0.1667, 0.8333, 0.3591], ["Ga", 0.0, 0.0, 0.3591], ["Ga", 0.1667, 0.3333, 0.3591], ["Ga", 0.3333, 0.6667, 0.3591], ["Ga", 0.3333, 0.1667, 0.3591], ["Ga", 0.5, 0.5, 0.3591], ["Ga", 0.6667, 0.8333, 0.3591], ["Ga", 0.5, 0.0, 0.3591], ["Ga", 0.6667, 0.3333, 0.3591], ["Ga", 0.8333, 0.6667, 0.3591], ["Ga", 0.8333, 0.1667, 0.3591], ["N", 0.1667, 0.6667, 0.3461], ["N", 0.3333, 1.0, 0.3461], ["N", 0.1667, 0.1667, 0.3461], ["N", 0.3333, 0.5, 0.3461], ["N", 0.5, 0.8333, 0.3461], ["N", 0.5, 0.3333, 0.3461], ["N", 0.6667, 0.6667, 0.3461], ["N", 0.8333, 1.0, 0.3461], ["N", 0.6667, 0.1667, 0.3461], ["N", 0.8333, 0.5, 0.3461], ["N", 0.0, 0.8333, 0.3461], ["N", 1.0, 0.3333, 0.3461], ["H", 0.3333, 1.0, 0.3253], ["H", 0.1667, 0.1667, 0.3253], ["H", 0.3333, 0.5, 0.3253], ["H", 0.5, 0.8333, 0.3253], ["H", 0.6667, 0.6667, 0.3253], ["H", 0.6667, 0.1667, 0.3253], ["H", 0.8333, 0.5, 0.3253], ["H", 0.0, 0.8333, 0.3253], ["H", 1.0, 0.3333, 0.3253], ["Ga", 0.0037, 0.4937, 0.9968], ["Ga", 0.1594, 0.8312, 0.9993], ["Ga", 0.0002, 0.9977, 1.0], ["Ga", 0.1725, 0.33, 0.0002], ["Ga", 0.3292, 0.6656, 0.999], ["Ga", 0.3524, 0.1659, 0.0009], ["Ga", 0.5031, 0.5044, 0.0009], ["Ga", 0.6701, 0.8416, 0.0], ["Ga", 0.4965, 0.0152, 0.9996], ["Ga", 0.6463, 0.3121, 0.9989], ["Ga", 0.828, 0.6593, 0.9999], ["Ga", 0.8337, 0.1633, 0.0021], ["N", 0.1615, 0.6635, 0.0122], ["N", 0.3221, 0.9884, 0.0152], ["N", 0.1757, 0.1635, 0.0117], ["N", 0.3362, 0.5023, 0.0132], ["N", 0.4972, 0.8387, 0.0109], ["N", 0.5029, 0.3443, 0.015], ["N", 0.6678, 0.6718, 0.0127], ["N", 0.8374, 0.0011, 0.0141], ["N", 0.6721, 0.1644, 0.0149], ["N", 0.8282, 0.4883, 0.0092], ["N", 0.9916, 0.8263, 0.0128], ["N", 0.003, 0.3293, 0.0127], ["Ga", 0.166, 0.6666, 0.0519], ["Ga", 0.3317, 0.998, 0.0535], ["Ga", 0.1685, 0.1663, 0.0521], ["Ga", 0.3341, 0.5005, 0.0527], ["Ga", 0.499, 0.8345, 0.0516], ["Ga", 0.5005, 0.3351, 0.0536], ["Ga", 0.667, 0.6675, 0.0526], ["Ga", 0.8339, 0.0002, 0.0532], ["Ga", 0.6671, 0.1663, 0.0536], ["Ga", 0.8327, 0.4973, 0.0511], ["Ga", 0.9993, 0.8325, 0.0524], ["Ga", 0.0004, 0.3333, 0.0524], ["N", 0.0, 0.5, 0.0658], ["N", 0.1667, 0.8333, 0.0658], ["N", 0.0, 0.0, 0.0658], ["N", 0.1667, 0.3333, 0.0658], ["N", 0.3333, 0.6667, 0.0658], ["N", 0.3333, 0.1667, 0.0658], ["N", 0.5, 0.5, 0.0658], ["N", 0.6667, 0.8333, 0.0658], ["N", 0.5, 0.0, 0.0658], ["N", 0.6667, 0.3333, 0.0658], ["N", 0.8333, 0.6667, 0.0658], ["N", 0.8333, 0.1667, 0.0658], ["Ga", 0.0, 0.5, 0.1056], ["Ga", 0.1667, 0.8333, 0.1056], ["Ga", 0.0, 0.0, 0.1056], ["Ga", 0.1667, 0.3333, 0.1056], ["Ga", 0.3333, 0.6667, 0.1056], ["Ga", 0.3333, 0.1667, 0.1056], ["Ga", 0.5, 0.5, 0.1056], ["Ga", 0.6667, 0.8333, 0.1056], ["Ga", 0.5, 0.0, 0.1056], ["Ga", 0.6667, 0.3333, 0.1056], ["Ga", 0.8333, 0.6667, 0.1056], ["Ga", 0.8333, 0.1667, 0.1056], ["N", 0.1667, 0.6667, 0.1186], ["N", 0.3333, 1.0, 0.1186], ["N", 0.1667, 0.1667, 0.1186], ["N", 0.3333, 0.5, 0.1186], ["N", 0.5, 0.8333, 0.1186], ["N", 0.5, 0.3333, 0.1186], ["N", 0.6667, 0.6667, 0.1186], ["N", 0.8333, 1.0, 0.1186], ["N", 0.6667, 0.1667, 0.1186], ["N", 0.8333, 0.5, 0.1186], ["N", 0.0, 0.8333, 0.1186], ["N", 1.0, 0.3333, 0.1186], ["Ga", 0.1667, 0.6667, 0.1583], ["Ga", 0.3333, 1.0, 0.1583], ["Ga", 0.1667, 0.1667, 0.1583], ["Ga", 0.3333, 0.5, 0.1583], ["Ga", 0.5, 0.8333, 0.1583], ["Ga", 0.5, 0.3333, 0.1583], ["Ga", 0.6667, 0.6667, 0.1583], ["Ga", 0.8333, 1.0, 0.1583], ["Ga", 0.6667, 0.1667, 0.1583], ["Ga", 0.8333, 0.5, 0.1583], ["Ga", 0.0, 0.8333, 0.1583], ["Ga", 1.0, 0.3333, 0.1583], ["N", 0.0, 0.5, 0.1714], ["N", 0.1667, 0.8333, 0.1714], ["N", 0.0, 0.0, 0.1714], ["N", 0.1667, 0.3333, 0.1714], ["N", 0.3333, 0.6667, 0.1714], ["N", 0.3333, 0.1667, 0.1714], ["N", 0.5, 0.5, 0.1714], ["N", 0.6667, 0.8333, 0.1714], ["N", 0.5, 0.0, 0.1714], ["N", 0.6667, 0.3333, 0.1714], ["N", 0.8333, 0.6667, 0.1714], ["N", 0.8333, 0.1667, 0.1714], ["Ga", 0.0, 0.5, 0.2111], ["Ga", 0.1667, 0.8333, 0.2111], ["Ga", 0.0, 0.0, 0.2111], ["Ga", 0.1667, 0.3333, 0.2111], ["Ga", 0.3333, 0.6667, 0.2111], ["Ga", 0.3333, 0.1667, 0.2111], ["Ga", 0.5, 0.5, 0.2111], ["Ga", 0.6667, 0.8333, 0.2111], ["Ga", 0.5, 0.0, 0.2111], ["Ga", 0.6667, 0.3333, 0.2111], ["Ga", 0.8333, 0.6667, 0.2111], ["Ga", 0.8333, 0.1667, 0.2111], ["N", 0.1667, 0.6667, 0.2241], ["N", 0.3333, 1.0, 0.2241], ["N", 0.1667, 0.1667, 0.2241], ["N", 0.3333, 0.5, 0.2241], ["N", 0.5, 0.8333, 0.2241], ["N", 0.5, 0.3333, 0.2241], ["N", 0.6667, 0.6667, 0.2241], ["N", 0.8333, 1.0, 0.2241], ["N", 0.6667, 0.1667, 0.2241], ["N", 0.8333, 0.5, 0.2241], ["N", 0.0, 0.8333, 0.2241], ["N", 1.0, 0.3333, 0.2241], ["H", 0.3333, 1.0, 0.2449], ["H", 0.1667, 0.1667, 0.2449], ["H", 0.3333, 0.5, 0.2449], ["H", 0.5, 0.8333, 0.2449], ["H", 0.6667, 0.6667, 0.2449], ["H", 0.6667, 0.1667, 0.2449], ["H", 0.8333, 0.5, 0.2449], ["H", 0.0, 0.8333, 0.2449], ["H", 1.0, 0.3333, 0.2449], ["O", 0.6627, 0.3834, 0.8761], ["Mg", 0.2376, 0.1915, 0.7287], ["O", 0.6086, 0.6247, 0.7299], ["Mg", 0.8853, 0.7004, 0.6771], ["N", 0.0408, 0.8675, 0.6981], ["Mg", 0.0098, 0.1229, 0.7743], ["O", 0.2985, 0.3074, 0.6508], ["P", 0.206, 0.951, 0.6909], ["O", 0.8085, 0.3328, 0.9079], ["O", 0.4244, 0.479, 0.7682], ["O", 0.7301, 0.517, 0.758], ["Mg", 0.5467, 0.4347, 0.8501], ["P", 0.3979, 0.3297, 0.7728], ["N", 0.3256, 0.1844, 0.6089], ["Mg", 0.4898, 0.6535, 0.6254], ["P", 0.6736, 0.5579, 0.9421], ["Mg", 0.4609, 0.0961, 0.9389], ["O", 0.4079, 0.2268, 0.8487], ["N", 0.4945, 0.1668, 0.9766], ["P", 0.7233, 0.6449, 0.7484], ["O", 0.2295, 0.2459, 0.7708], ["O", 0.5474, 0.186, 0.9055], ["P", 0.757, 0.2136, 0.6806], ["O", 0.8764, 0.7536, 0.7384], ["Mg", 0.6795, 0.3874, 0.6734], ["P", 0.9462, 0.8988, 0.7194], ["O", 0.0117, 0.0836, 0.8143], ["P", 0.8379, 0.5245, 0.6183], ["Mg", 0.5425, 0.1658, 0.8641], ["N", 0.5221, 0.6228, 0.8287], ["O", 0.4925, 0.7056, 0.9079], ["O", 0.3391, 0.6489, 0.8589], ["Mg", 0.1208, 0.8912, 0.8235], ["N", 0.9659, 0.2999, 0.7744], ["N", 0.9068, 0.3578, 0.6809], ["P", 0.4117, 0.6949, 0.6738], ["O", 0.2105, 0.8317, 0.9124], ["N", 0.7144, 0.366, 0.6075], ["O", 0.0225, 0.8806, 0.9181], ["N", 0.0418, 0.4785, 0.9585], ["Mg", 0.3241, 0.5426, 0.8904], ["N", 0.7885, 0.8543, 0.8224], ["P", 0.9384, 0.4778, 0.7024], ["N", 0.4596, 0.3177, 0.801], ["O", 0.7702, 0.086, 0.6821], ["O", 0.919, 0.4055, 0.7315], ["O", 0.2173, 0.8496, 0.6066], ["P", 0.3941, 0.6526, 0.829], ["Mg", 0.3608, 0.839, 0.8572], ["Mg", 0.386, 0.5489, 0.7314], ["O", 0.2863, 0.0926, 0.7035], ["O", 0.1871, 0.4752, 0.919], ["P", 0.6764, 0.7091, 0.8406], ["O", 0.9833, 0.5423, 0.6085], ["Mg", 0.8572, 0.8524, 0.9412], ["O", 0.3347, 0.6556, 0.6071], ["P", 0.8562, 0.8355, 0.7925], ["O", 0.7678, 0.0168, 0.9189], ["Mg", 0.867, 0.5488, 0.7901], ["O", 0.6602, 0.2316, 0.7016], ["O", 0.7003, 0.2204, 0.7643], ["N", 0.0818, 0.6152, 0.7019], ["P", 0.3915, 0.4155, 0.6749], ["O", 0.8236, 0.5226, 0.7008], ["O", 0.269, 0.0578, 0.8087], ["O", 0.1874, 0.3217, 0.6077], ["O", 0.872, 0.0633, 0.8578], ["P", 0.238, 0.7102, 0.695], ["O", 0.0265, 0.5641, 0.7706], ["O", 0.7179, 0.7204, 0.7766], ["O", 0.7632, 0.1111, 0.8022], ["O", 0.8183, 0.8671, 0.7024], ["Mg", 0.1966, 0.6856, 0.6252], ["O", 0.8049, 0.6513, 0.9607], ["N", 0.6586, 0.4187, 0.9313], ["O", 0.5429, 0.5329, 0.9604], ["Mg", 0.1759, 0.6845, 0.9415], ["O", 0.5239, 0.4089, 0.6755], ["P", 0.1867, 0.4727, 0.9511], ["N", 0.1822, 0.4792, 0.7469], ["P", 0.6849, 0.2104, 0.6205], ["O", 0.8156, 0.366, 0.8054], ["Mg", 0.2295, 0.4264, 0.7833], ["O", 0.5371, 0.0938, 0.6085], ["Mg", 0.635, 0.3025, 0.7387], ["Mg", 0.7419, 0.9083, 0.6716], ["Mg", 0.8986, 0.3094, 0.9378], ["Mg", 0.1603, 0.1577, 0.9477], ["O", 0.2239, 0.9489, 0.6605], ["Mg", 0.3239, 0.0205, 0.6272], ["P", 0.1565, 0.9015, 0.9336], ["O", 0.7306, 0.6067, 0.8402], ["O", 0.9488, 0.9238, 0.607], ["P", 0.8031, 0.2473, 0.7873], ["N", 0.6888, 0.8636, 0.9616], ["N", 0.6774, 0.2196, 0.6521], ["O", 0.2717, 0.5412, 0.8136], ["O", 0.5571, 0.9948, 0.8627], ["N", 0.6818, 0.7739, 0.871], ["N", 0.6981, 0.6727, 0.9189], ["N", 0.2756, 0.706, 0.6629], ["Mg", 0.0833, 0.8542, 0.8805], ["O", 0.5507, 0.9798, 0.945], ["O", 0.9996, 0.006, 0.9631], ["P", 0.5961, 0.6634, 0.8947], ["O", 0.1901, 0.8343, 0.853], ["P", 0.6742, 0.3395, 0.9053], ["O", 0.8207, 0.7923, 0.6494], ["O", 0.0104, 0.9365, 0.8527], ["N", 0.1465, 0.8268, 0.9613], ["N", 0.3705, 0.6924, 0.7059], ["O", 0.4411, 0.276, 0.7475], ["P", 0.4067, 0.1768, 0.8185], ["P", 0.6965, 0.9968, 0.9468], ["N", 0.8207, 0.6511, 0.6055], ["N", 0.3139, 0.6289, 0.9604], ["P", 0.0326, 0.4458, 0.7562], ["O", 0.4493, 0.459, 0.6094], ["O", 0.4925, 0.513, 0.8841], ["O", 0.2604, 0.0638, 0.9336], ["O", 0.2741, 0.8639, 0.7039], ["O", 0.9454, 0.7647, 0.7992], ["P", 0.3153, 0.3139, 0.6185], ["O", 0.4376, 0.8037, 0.8201], ["O", 0.3148, 0.3748, 0.7022], ["O", 0.7949, 0.1769, 0.6084], ["O", 0.5464, 0.8134, 0.6615], ["P", 0.8148, 0.7936, 0.618], ["Mg", 0.59, 0.0017, 0.8214], ["P", 0.9281, 0.9983, 0.8386], ["N", 0.1875, 0.3365, 0.9615], ["Mg", 0.5092, 0.6953, 0.9472], ["O", 0.517, 0.1301, 0.8212], ["O", 0.8347, 0.5385, 0.6489], ["N", 0.0218, 0.0334, 0.7376], ["Mg", 0.7037, 0.9742, 0.8805], ["N", 0.4181, 0.5608, 0.6632], ["N", 0.6763, 0.7898, 0.6083], ["O", 0.7982, 0.1428, 0.9623]]}, "definitions": "The barrier for holes is the channel's valence edge less the insulator's, and that for electrons is the insulator's conduction edge less the channel's. By our own rule, the glass's valence edge passes over one filled level for every 20 anions, which in oxides usually puts it 0.2 to 0.7 eV under the highest, and with nitrogen can put it further. Its conduction edge passes over up to as many empty levels that are spread over fewer than ten atoms.", "run_times": ["r²SCAN and HSE06 on the channel's crystal (4 atoms): 11 s on 16 vCPUs (Intel Xeon).", "melt, quench and vibrations of the glass with PET-MAD, 6 runs (121 atoms): 2,279 to 2,844 s each on 4 vCPUs (AMD EPYC).", "r²SCAN relaxation of the glass in the DFT code, 5 runs (121 atoms): 239 to 877 s each on 16 vCPUs (Intel Xeon).", "levels of the glass in the DFT code, once with HSE06 and twice with dielectric-dependent PBE0, 5 runs (121 atoms): 383 to 745 s each on 16 vCPUs (Intel Xeon).", "r²SCAN relaxation of the glass in the DFT code, with no result: 961 s on 16 vCPUs (Intel Xeon).", "melt and quench of the insulator on the channel with PET-MAD, 10 runs (307 atoms): 834 to 2,052 s each on 16 vCPUs (AMD EPYC, Intel Xeon).", "r²SCAN relaxation of the stack in the DFT code, 10 runs (397 atoms): 475 to 2,145 s each on 16 vCPUs (Intel Xeon)."]}